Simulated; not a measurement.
{"formula": "Y2ScCu6", "space_group": "P6/mmm", "property": "optical response and colour of a metal", "method": {"name": "r²SCAN", "program": "dft", "known_error": "In our tests on 21 metals, its reflectance near 633 nm missed the measured one by 4 percentage points in the median, but by 19 to 28 in copper, TiN and AuAl₂, and in an earlier test by 38 in VN."}, "notes": ["The spectrum is that of independent particles, without local fields or spin–orbit coupling. The free electrons' damping isn't calculated, but taken as 0.1 eV. The transitions between bands are smeared by 0.1 eV, and their lifetimes, which would smooth peaks and dips, are left out.", "A reflectance is a flat surface's at normal incidence, and the colour is that of its mirror reflection in daylight. They and ε are means over polarisations. The film is free-standing and has that mean ε, and the sunlight is AM1.5G. The sphere is far smaller than the wavelength, and a value for a range is a mean over photon energy. The dip is the lowest clear local minimum from 390 to 750 nm, and its place is only rough.", "r²SCAN puts the filled d bands of Cu too high, so any transitions from them begin too low, in a true metal by some tenths of an eV.", "The lowest plasmon is taken as the first energy at which ε₁ rises through zero with an ε₂ under 2, or under 5 if that zero is sharp. The strongest peak of energy loss can lie far higher. Over 8 eV ε₁ often grazes zero, so the plasmon can be many eV wide, and another zero could have counted. Its energy hasn't been tested against measurement."], "structure": {"cell": {"a": 7.253, "c": 3.419}, "sites": [["Y", "2c", "1/3", "2/3", 0], ["Sc", "1a", 0, 0, 0], ["Cu", "6k", 0.3292, 0, 0.5]], "relaxed_in": "r²SCAN", "starting_structure": "a calculated one from the Alexandria database"}, "values": {"unscreened_plasma_energy_of_free_electrons_eV": 5.35, "least_unscreened_plasma_energy_over_polarisations_eV": 4.49, "polarisation_of_plasmon_and_onset": "across c", "lowest_plasmon_eV": 12.48, "interband_onset_eV": null, "reflectance_percent": {"450 nm": 44, "550 nm": 64, "633 nm": 77, "650 nm": 78}, "permittivity_at_633_nm": {"ε1": -13, "ε2": 8.2}, "dip_in_reflectance": {"wavelength_nm": 480, "reflectance_percent": 40}, "interband_ε2": {"0.5 eV": 75, "0.75 eV": 61, "1 eV": 39, "1.25 eV": 26, "1.5 eV": 18, "2 eV": 7.3, "3 eV": 9.6, "5 eV": 4.5}, "plasmonic_quality_−ε1/ε2_at_633_nm": 1.5, "colour_CIELAB": {"L*": 84, "a*": 8, "b*": 20, "C*": 22}, "sunlight_absorbed_by_an_opaque_piece_percent": 30, "daylight_through_a_10_nm_film_percent": 48, "width_of_hyperbolic_range_eV": 0.0, "absorption_of_a_small_sphere_in_water_um2_per_um3": {"400 to 700 nm": 27, "700 to 1350 nm": 3.3}, "mean_interband_ε2_from_800_to_2500_nm": 42}, "ground_state": {"method": "r²SCAN", "program": "dft", "energy_above_hull_meV_per_atom": 46, "magnetic_order": "none"}, "notes_on_the_results": {"notes": ["The free electrons' plasma energy is 5.35 eV (5.7 across c and 4.5 along c). The plasmon is given for light polarised across c, where the crystal conducts best. That polarisation's ε₁ first rises through zero at 5.19 eV, but with an ε₂ of 4.3 that is too damped to count as a plasmon. With such a loss a zero counts only if its width is under a fifth of its energy, and this one's width is 2.52 eV. The lowest zero that is sharp, or has little loss, is the plasmon at 12.48 eV.", "Up to 8 eV, the mean ε₂ of the transitions between bands has local peaks of 9.8 at 2.9 eV and 5.4 at 5.6 eV. For light polarised across c, the ε₂ of the transitions between bands is already over 1 at 0.3 eV, the lowest energy that is looked at, so no onset is given. A clear window, in which it stays under 1 just above the plasmon, is looked for only where the plasmon lies under 5 eV.", "At 633 nm, by axis, ε is −13 + 5.8i across c and −11 + 13i along c. Depending on the polarisation, it reflects 82% across c and 68% along c, a contrast of 14 points.", "Between 0.5 and 5 eV, a small sphere of it in water absorbs with its most prominent peak at 2.35 eV, where its cross-section for each volume is 48 μm² per μm³ and ε is −3.8 + 4.3i for the polarisation that absorbs most. By 5 eV that cross-section has risen further, to 88. The sphere's plasmon needs ε₁ near −3.5 and a small ε₂.", "From 5.19 eV to 5.47 eV, ε₁ is negative for one polarisation and positive for another. But to count as hyperbolic it has to be larger in size than ε₂ in both, and no such range is 0.05 eV wide. Within that stretch it comes nearest at 5.36 eV, where ε is 0.46 + 5.1i across c and −1.9 + 5.3i along c."]}, "run_times": {"this_property": ["r²SCAN single point with independent-particle optics (9 atoms, 468 k-points, 138 bands, k·p interpolation between the k-points): 70 s on 4 vCPUs (AMD EPYC)."]}}